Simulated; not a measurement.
{"formula": "InCrO4", "space_group": "Cmcm", "property": "relaxed structure and formation energy", "method": {"name": "r²SCAN+U (U = 1 eV on Cr)", "program": "dft", "known_error": "On oxides and halides with a U in our tests, it missed measured formation enthalpies by 0.03 eV per atom and volumes by 1% on average. Its competing phases and elements may have used any of our builds. Put on one zero, their energies agreed within 0.13 meV per atom in nine of ten, but about one magnetic run in fifty ended in another state."}, "notes": ["A learned potential took the relaxation's first steps, and DFT finished it. No distortion of lower symmetry was looked for, except any that an order of spins or orbitals brings, so the crystal may be unstable against one.", "The hull is built from a list of measured and predicted phases of these elements, in the same method. Most of those were relaxed by a learned potential and then loosely by DFT, which in a few left the potential's cell as it was.", "The energies of the metals with a U, and of O₂, F₂ and Cl₂, each have a shift that is fitted to measured formation enthalpies.", "A label such as O1 counts that element's sites, in the structure's order.", "The formation energy is relative to tetragonal In, Cr's fitted energy and O₂'s fitted energy.", "Our list of phases has no other structure of this formula, so none was compared.", "r²SCAN+U can choose the wrong magnetic order, or give one to a crystal that really has none."], "caution": "Some of these results are doubtful; see the notes after them.", "values": {"formation_energy_eV_per_atom": -1.778, "energy_above_hull_meV_per_atom": 73, "band_gap_eV": 0.56, "gap_is_direct": false, "least_direct_gap_eV": 0.58, "density_g_per_cm3": 4.86, "volume_Å3_per_atom": 13.15, "magnetic_order": "antiferromagnetic", "kind_of_order_is_decided_in_this_method": false, "net_moment_μB_per_formula_unit": 0.0, "dimensions_of_bonding": 3, "is_polar": false, "nearest_neighbours_Å": {"Cr–O": 1.65, "In–O": 2.16}, "neighbours": {"In": "6 O (2 at 2.16 and 4 at 2.17 Å) [InO₆ octahedron, angles 79 to 101°]", "Cr": "4 O (2 at 1.65 and 2 at 1.76 Å) [CrO₄ tetrahedron, angles 106 to 117°]", "O1": "1 Cr at 1.65 Å and 1 In at 2.16 Å (Cr–O–In 128°)", "O2": "1 Cr at 1.76 Å and 2 In at 2.17 Å"}, "shortest_distances_of_other_pairs_Å": {"In–In": 3.34, "In–Cr": 3.43}, "lowest_mixture_of_other_formulas": [{"formula": "Cr5O12", "space_group": "Pbcn", "share_of_atoms": 0.567, "formation_energy_eV_per_atom": -1.84, "structure_is_from": "the Materials Project"}, {"formula": "In2O3", "space_group": "Ia-3", "share_of_atoms": 0.417, "formation_energy_eV_per_atom": -1.94, "structure_is_from": "the Materials Project"}, {"formula": "O2", "share_of_atoms": 0.017}], "energy_above_that_mixture_meV_per_atom": 73}, "structure": {"cell": {"a": 5.728, "b": 8.249, "c": 6.678}, "sites": [["In", "4a", 0, 0, 0], ["Cr", "4c", 0, 0.3634, 0.25], ["O", "8f", 0, 0.2596, 0.0391], ["O", "8g", 0.2411, 0.9787, 0.25]], "relaxed_in": "r²SCAN+U (U = 1 eV on Cr)", "before_relaxation": {"source": "a calculated one from the Open Quantum Materials Database", "space_group": "Cmcm", "cell": {"a": 5.791, "b": 8.206, "c": 6.65}, "sites": [["In", "4a", 0, 0, 0], ["Cr", "4c", 0, 0.3675, 0.25], ["O", "8f", 0, 0.2633, 0.0333], ["O", "8g", 0.2409, 0.9839, 0.25]]}}, "notes_on_the_results": {"notes": ["Through its 6 O, In shares edges with 2 In, and corners with 6 Cr. Through its 4 O, Cr shares corners with 6 In.", "The relaxed crystal is itself among the listed phases, one built by analogy with a form of InVO₄.", "The magnetic order is undecided, since the lowest states are too close to rank with confidence.", "The gap depends on the order: in r²SCAN+U and on the same k-points, another state, with a net moment of 1.0 μB per formula unit, has a gap that is 0.37 eV narrower.", "Occupations of the d shells' natural orbitals, out of 1 for each spin, with U = 1 eV on Cr: Cr, majority 0.96, 0.44, 0.43, 0.40, 0.37 and minority 0.37 × 2, 0.34, 0.32, 0.25.", "The electrons with a U may settle in several states, and this is the lowest that a search found in this cell.", "The band gap is indirect, from the zone-boundary point k = (0.5, 0.5, 0.5) to a point near k = (0.61, 0, 0.5). The least direct gap lies at a point near k = (0.57, 0, 0.5). Here k is in the reciprocal axes of the conventional cell.", "In our tests on oxides of tetravalent or pentavalent Cr, so narrow a gap in r²SCAN with a U was typically a quarter of HSE06's. So it may be several times too narrow, though the only one that we could set against measurement was too wide."]}, "run_times": {"relaxation_and_ground_state": ["The learned potential PET-OMat, first guess at the structure, which DFT may not use (12 atoms): 13 s on 4 vCPUs (AMD EPYC).", "r²SCAN+U single point, 14 runs (12 atoms): from 10 s (128 k-points, light settings) to 57 s (240 k-points, spin-polarised) on 4 vCPUs (AMD EPYC), summing to 5.4 min.", "r²SCAN+U single point, 11 runs (spin-polarised): from 10 s (24 atoms, 72 k-points, light settings) to 22 s (24 atoms, 90 k-points, light settings) on 16 vCPUs, summing to 2.9 min.", "r²SCAN+U search for the lowest filling of the orbitals, 2 runs (12 atoms, 3×3×3 k-mesh, spin-polarised, light settings): 19 s to 2.2 min each on 4 vCPUs (AMD EPYC).", "r²SCAN+U relaxation, 2 runs (12 atoms, 128 k-points, spin-polarised): 20 s (5 steps) and 26 s (9 steps) on 16 vCPUs (AMD EPYC).", "r²SCAN+U single point with band energies, 3 runs (12 atoms, 240 k-points, spin-polarised): from 12 s (bands at 15 k-points) to 30 s (bands at 146 k-points) on 16 vCPUs (AMD EPYC), summing to 54 s.", "Together these used 1.8 vCPU-hours."]}}